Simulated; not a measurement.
{"material": "amorphous Si₅₉Al₂₅La₁₆ oxynitride with 27% N", "nominal_atomic_percent": {"Al": 9.68, "La": 6.2, "N": 16.54, "O": 44.72, "Si": 22.85}, "how_its_cells_were_made": "The learned potential PET-MAD-S 1.6 cooled 6 melts of about 100 atoms (starting temperature 3700 to 4300 K) at 82 to 94 K/ps, with its pressure corrected to DFT's, to 45% of their starting temperature, and then to 300 K in a few ps. VASP, in r²SCAN+rVV10 without spin, then relaxed each glass's atoms and volume at 0 K. Springs kept the hot anions from pairing. So fast a quench leaves more disorder than a real glass has, and the composition may really crystallise or unmix.", "cell": "Number 5 of 6. One cell's values scatter about the glass's.", "atoms_in_the_cell": {"Al": 9, "La": 6, "N": 17, "O": 45, "Si": 24}, "structure": {"method": "A learned potential's quench, last relaxed in r²SCAN+rVV10 by our DFT code.", "cubic_cell_side_angstrom": 10.975, "positions_angstrom": {"Al": [[7.86, 10.01, 9.64], [4.26, 3.26, 0.39], [3.07, 8.53, 6.54], [4.73, 10.8, 7.79], [0.28, 3.61, 3.78], [7.89, 6.82, 0.77], [1.41, 0.86, 3.42], [1.68, 3.06, 1.04], [2.87, 3.51, 3.28]], "La": [[10.63, 5.65, 10.75], [10.29, 7.96, 3.59], [4.47, 0.34, 4.89], [1.97, 0.98, 9.28], [6.82, 9.17, 2.69], [4.23, 6.36, 1.51]], "N": [[8.57, 7.27, 7.22], [7.65, 9.18, 5.35], [8.65, 9.88, 7.99], [6.35, 0.33, 7.02], [3.16, 4.21, 1.56], [6.14, 9.26, 9.61], [8.47, 2.44, 1.35], [1.85, 4.56, 4.37], [2.85, 8.39, 1.62], [1.33, 2.5, 2.7], [10.86, 0.96, 0.15], [7.04, 4.2, 3.23], [8.59, 0.94, 6.06], [6.19, 7.34, 0.55], [0.53, 0.69, 6.66], [3.37, 0.91, 7.2], [5.48, 4.99, 4.99]], "O": [[6.55, 6.62, 8.86], [1.78, 2.98, 7.34], [7.91, 6.53, 4.72], [4.84, 4.47, 10.22], [5.66, 2.38, 0.92], [10.49, 9.11, 6.16], [4.51, 9.42, 6.73], [1.35, 7.54, 10.48], [0.74, 9.91, 9.76], [2.31, 8.49, 8.12], [10.59, 2.45, 4.88], [8.61, 7.79, 2.05], [2.58, 4.98, 9.05], [0.3, 9.37, 1.26], [10.72, 7.9, 8.49], [4.61, 9.45, 3.45], [9.82, 4.32, 3.04], [2.8, 2.32, 10.83], [8.61, 4.91, 8.64], [8.42, 5.16, 1.05], [0.18, 4.39, 8.98], [4.26, 6.96, 9.68], [9.91, 2.89, 7.3], [6.87, 0.4, 10.78], [4.45, 2.77, 3.73], [5.89, 6.86, 3.12], [10.96, 3.48, 0.51], [4.34, 0.17, 9.54], [0.94, 7.12, 4.81], [0.54, 6.85, 1.79], [3.36, 6.76, 5.82], [1.28, 5.55, 6.85], [8.73, 7.0, 10.1], [9.07, 2.56, 9.78], [6.85, 0.52, 2.48], [4.77, 10.18, 1.01], [4.63, 5.22, 7.58], [2.35, 1.5, 4.86], [6.33, 2.34, 5.3], [2.1, 9.61, 5.59], [5.93, 7.18, 6.3], [2.76, 0.05, 2.63], [7.38, 2.87, 7.72], [0.27, 10.59, 4.1], [9.12, 9.79, 10.8]], "Si": [[5.42, 10.49, 10.55], [9.83, 2.28, 0.24], [5.8, 3.48, 4.26], [10.62, 10.31, 0.06], [1.12, 8.44, 9.13], [7.81, 10.41, 6.55], [9.64, 8.59, 7.48], [5.8, 7.6, 9.93], [1.42, 4.45, 8.01], [0.62, 10.23, 5.66], [8.13, 6.44, 8.67], [7.16, 1.76, 6.58], [8.46, 3.98, 2.21], [2.06, 1.6, 6.45], [4.85, 5.99, 6.19], [6.97, 1.5, 1.22], [8.81, 3.32, 8.39], [1.8, 5.9, 5.35], [3.63, 9.75, 2.17], [4.14, 5.4, 9.12], [1.32, 8.08, 1.11], [10.11, 1.71, 6.19], [6.67, 5.75, 3.96], [7.46, 7.61, 5.93]]}}, "density": {"method": "The volume that VASP's r²SCAN+rVV10 gave after the learned potential's quench.", "known_error": "It was 4% from the measured density (root mean square) in 45 oxide glasses and dense films.", "g_per_cm3": 3.4}, "thermal_conductivity": {"method": "Calculated by the harmonic theory of Allen and Feldman, in r²SCAN+rVV10 without spin, by our plane-wave PAW DFT code. That relaxed the cell's atoms again at its volume, to 0.003 eV/Å, and found its force constants by perturbation theory, at 500 eV and Γ. They were interpolated to 4×4×4 wavevectors, with the long-ranged forces of the Born charges. A mode's diffusivity sums its couplings to the others by the heat flux, and we gave that sum's delta function a Gaussian's standard deviation of 1.4 meV, which is four spacings of the lower half of the modes. The modes have Bose–Einstein statistics, and the structure is frozen at every temperature. Anharmonicity, the long free paths of sound waves, any electrons' heat and a film's interfaces are left out.", "known_error": "It usually reads low, and it failed its check on films. For about 55 bulk oxide glasses at room temperature, it gave a median 0.8 of the measured value, and 0.65 to 1.1 for eight in ten. About a quarter of those were measured as diffusivities, which we multiplied by our own heat capacities. For 19 oxide and nitride films the median was 0.8 too, but that range was 0.5 to 1.6, and it predicted the changes between one laboratory's films no better than assuming none. In–Zn and In–Ga–Zn oxides read 0.45 to 0.75, and no oxide of Hf or Zr could be checked. Other temperatures are nearly unchecked, and the cold values can be much lower still, as Si₃N₄'s was at 100 K.", "at_300_k_w_per_m_k": 0.929, "along_x_y_and_z_at_300_k_w_per_m_k": [0.971, 0.946, 0.869], "by_temperature_w_per_m_k": {"100 K": 0.417, "150 K": 0.609, "200 K": 0.75, "250 K": 0.853, "300 K": 0.929, "400 K": 1.03, "500 K": 1.09, "600 K": 1.13}}, "dielectric_response": {"method": "Perturbation theory in r²SCAN+rVV10 by our DFT code, on a shifted 2×2×2 mesh, with the ions' part from the harmonic modes at Γ. One soft mode can dominate that part in a cell.", "known_error": "These weren't themselves checked against measurements. In 356 oxide cells both constants were a median 2% above those of a method in VASP, whose static constant erred by about 25% against measured oxides. That one was 1.6 to 1.8 times too high for five of nine films with much La or Zr, and only 0.4 to 0.6 of the four highest measured constants, those of Nb₂O₅, SrTa₂O₆, LaLuO₃ and a bismuth borate.", "electronic_dielectric_constant": 3.12, "static_dielectric_constant": 9.45, "mean_born_charges_e": {"Al": 2.7, "La": 3.99, "N": -2.26, "O": -1.94, "Si": 3.23}}, "run_times": ["r²SCAN+rVV10 relaxation, perturbation theory with a field and Allen–Feldman sums in our DFT code (101 atoms): 400 s on 16 vCPUs (AMD EPYC)."]}